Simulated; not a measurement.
{"formula": "SrZn2P2", "space_group": "P-3m1", "property": "surface energy and band edges", "of": {"face": "(0 0 0 1)", "termination": "Zn, with P at 0.67 Å beneath it as cut"}, "method": {"name": "r²SCAN on a slab, with HSE06 for the band edges that are marked so", "program": "dft", "known_error": "In our tests on ten faces, ionisation energies were on average 0.4 eV off in HSE06 and 0.8 in r²SCAN, and up to 1.1 and 1.7 too low (MgO), and seven faces' affinities 0.3 and 0.4 eV off on average, and up to 0.9 and 1.2; the surface energy is untested."}, "notes": ["The cut breaks 20.8 Zn–Zn (2.99 Å) and 13.9 Zn–P (2.51 Å) bonds per nm², for the two new faces together.", "The Zn–Zn pairs were taken for bonds by their distances alone. Here those atoms are at most weakly bonded to each other, so those pairs are better read as contacts.", "The slab is bare and stoichiometric. A learned potential (PET-OMat) chose its cut and starting positions, from which r²SCAN relaxed it, with its middle held. A reconstruction may have been missed."], "values": {"surface_energy_J_per_m2": 0.58, "ionisation_energy_eV": 4.65, "electron_affinity_eV": 3.56, "ionisation_energy_hse06_eV": 4.78, "electron_affinity_hse06_eV": 3.31, "gap_at_face_eV": 1.09, "tensile_surface_stress_averaged_over_directions_N_per_m": 0.9, "outer_atoms_move_out_from_slab_middle_A": {"Zn": -0.22}}, "measured": ["Measured on SrZn2P2 (P-3m1): ionisation energy 5 eV (powder, photoelectron yield spectroscopy)."], "structure": {"cell": {"a": 4.08, "c": 7.103}, "sites": [["Sr", "1a", 0, 0, 0], ["Zn", "2d", "1/3", "2/3", 0.3708], ["P", "2d", "1/3", "2/3", 0.7243]], "relaxed_in": "r²SCAN", "starting_structure": "a calculated one from the Materials Project", "slab": {"atoms": 15, "thickness_A": 21.3, "surface_cell": {"a": 4.08, "b": 4.08, "gamma": 120.0}}}, "ground_state": {"method": "r²SCAN", "program": "dft", "energy_above_hull_meV_per_atom": 0, "magnetic_order": "none"}, "notes_on_the_results": {"notes": ["The remaining notes are on the crystal's structure and ground state.", "At its size, the gap in r²SCAN is typically 20 to 40% too narrow, by our tests, and can be under half the real one."]}, "run_times": {"this_property": ["The learned potential PET-OMat, first guess at the structure, which DFT may not use (5 atoms): 9 s on 4 vCPUs (AMD EPYC).", "The learned potential PET-OMat, screening and relaxations of candidate slabs, 3 runs (at most 128 atoms): from 26 s (1 face) to 2.4 min (12 faces) on 16 vCPUs, summing to 3.2 min.", "r²SCAN relaxation in a fixed cell, 4 runs (8 k-points, cell with vacuum): from 12 s (25 atoms, 5 steps) to 19 s (40 atoms, 4 steps) on 16 vCPUs (AMD EPYC), summing to 67 s.", "r²SCAN relaxation in a fixed cell, 2 runs (16 k-points, cell with vacuum): 8 s (10 atoms, 3 steps) and 12 s (15 atoms, 2 steps) on 4 vCPUs (AMD EPYC).", "r²SCAN single point, 3 runs (cell with vacuum): from 10 s (25 atoms, 15 k-points) to 16 s (40 atoms, 10 k-points) on 16 vCPUs (AMD EPYC), summing to 40 s.", "r²SCAN single point, 9 runs: from 5 s (5 atoms, 100 k-points) to 43 s (30 atoms, 10 k-points, cell with vacuum) on 4 vCPUs (AMD EPYC), summing to 2.1 min.", "r²SCAN single point with band energies, 2 runs (cell with vacuum): 35 s (40 atoms, 10 k-points, bands at 21 k-points) and 45 s (35 atoms, 15 k-points, bands at 35 k-points) on 16 vCPUs (AMD EPYC).", "r²SCAN single point with band energies, 3 runs: from 5 s (5 atoms, 196 k-points, bands at 1 k-point) to 10 s (15 atoms, 25 k-points, bands at 16 k-points, cell with vacuum) on 4 vCPUs (AMD EPYC), summing to 20 s.", "HSE06 single point with band energies (5 atoms, 196 k-points, bands at 1 k-point): 13 s on 16 vCPUs (AMD EPYC).", "HSE06 single point, 3 runs (cell with vacuum): from 13 s (10 atoms, 9 k-points) to 5.7 min (30 atoms, 6 k-points) on 16 vCPUs (AMD EPYC), summing to 9.3 min.", "Together these used 4.4 vCPU-hours.", "These runs were for 3 cuts of its faces together."]}}